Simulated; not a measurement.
{"formula": "Pd4PtAu", "space_group": "P4/mmm", "property": "orbital make-up of the electronic states", "method": {"name": "r²SCAN, with Löwdin's projections of the states", "program": "our DFT code", "known_error": "In our tests on 61 crystals, our DFT code and VASP agreed within 0.05 eV on a centre and 1 point on a share nine times in ten, but another choice of orbitals often changes a share by 10 to 60% of itself, and typically moves a centre by 0.1 eV, or by 0.3 for an early metal's d and 0.7 for a metal's p."}, "notes": ["Our DFT code projects the states on free atoms' orbitals, made orthogonal by Löwdin's method, and our own script averages over energy, so counts and shares are approximate.", "A shell's centre is the mean energy of the middle 80% of its filled states, over all its element's atoms, and its marks are the means around their 10% and 90% points. Its count includes its share of the bonds, so a formally empty shell has one too.", "Energies are from the Fermi level, and states are counted down to −12 eV. A shell may have gaps between its marks, so its centre is a mean and needn't be a level. Weight in a distant band can pull a mark far out, and the centre too.", "Densities of states are of both spins, and are converged to about 5%, except beside narrow peaks and in dips. Those at the Fermi level are averaged over about 0.1 eV, so beside a steep edge they take in its tail.", "The rest of the states lies in shells that aren't named, such as most elements' outer s, or in no orbital, as between the atoms. Most metals' empty p shells aren't projected on, so their neighbours' counts and shares take in part of that weight.", "These states are calculated without spin–orbit coupling, which would split Au 5d and Pt 5d.", "The remaining notes are on the crystal's structure and ground state.", "The magnetic orders were compared without spin–orbit coupling, which is strong on Pt, and can change which is lowest."], "caution": "The crystal's structure or ground state is in some doubt; see the notes after the results.", "structure": {"cell": {"a": 2.788, "c": 11.898}, "sites": [["Pd", "2g", 0, 0, 0.3267], ["Pd", "2h", 0.5, 0.5, 0.1631], ["Pt", "1a", 0, 0, 0], ["Au", "1d", 0.5, 0.5, 0.5]], "relaxed_in": "r²SCAN", "starting_structure": "a calculated one from the Alexandria database"}, "values": {"filled_shells": {"Pd 4d": {"electrons_per_atom": 9.3, "centre_eV": -2.48, "lower_mark_eV": -4.8, "upper_mark_eV": -0.5}, "Pt 5d": {"electrons_per_atom": 8.9, "centre_eV": -3.17, "lower_mark_eV": -5.5, "upper_mark_eV": -0.6}, "Au 5d": {"electrons_per_atom": 9.7, "centre_eV": -4.06, "lower_mark_eV": -5.8, "upper_mark_eV": -1.5}}, "states_at_the_fermi_level_per_eV_per_atom": 1.1, "mean_states_per_eV_per_atom_in_ranges_from_the_fermi_level": {"−1.5 to 0 eV": 1.66, "−0.3 to 0 eV": 1.42, "0 to 0.3 eV": 0.89, "0 to 1.5 eV": 0.44}, "shares_at_the_fermi_level_percent": {"Pd 4d": 69, "Pt 5d": 21, "Au 5d": 3, "the rest": 7}, "states_at_the_fermi_level_per_eV_per_atom_of_its_element": {"Pd 4d": 1.14, "Pt 5d": 1.39, "Au 5d": 0.18}}, "ground_state": {"method": "r²SCAN", "program": "our DFT code", "energy_above_hull_meV_per_atom": 18, "magnetic_order": "ferromagnetic", "kind_of_order_is_decided_in_this_method": false}, "notes_on_the_results": {"notes": ["Within 1.5 eV of the Fermi level the density of states, per eV and atom and averaged over about 0.1 eV, is highest (1.91) at −0.50 eV. Within 1.5 eV of the Fermi level it is lowest (0.25) at +1.05 eV.", "The remaining notes are on the crystal's structure and ground state.", "The magnetic order is undecided, since the lowest states are too close to rank with confidence. DFT often gives a metal weak moments that the real one lacks, so this one's may not be real."]}, "run_times": {"this_property": ["Our DFT code, r²SCAN single point with density of states (6 atoms, 507 k-points, 3,174-point k-mesh for the density of states, spin-polarised): 37 s on 16 vCPUs (AMD EPYC)."]}}